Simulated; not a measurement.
{"formula": "GaAl7O12", "space_group": "R-3", "property": "point defect", "of": {"defect": "Dy on Ga's site"}, "method": {"name": "r²SCAN supercell at one k-point, searched from several starting structures in PBEsol, corrected for its size, and set against HSE06's band edges, with the energies of the states that are stable or nearly so from a larger supercell of 160 atoms, with the 4f electrons of Dy held in the core, as many as Dy³⁺ has", "program": "VASP 6.6.1, with our DFT code for the band edges and the permittivity, and pydefect 0.10.1 for the correction", "known_error": "This sort of defect wasn't checked systematically, but donors' levels deeper than 0.1 eV were 0.4 eV from measured ones on average, and anion vacancies' 0.6 eV; any level at which the 4f shell of Dy gains or loses an electron is missing, and so is any charge that needs one, and localised holes were up to 0.8 eV too deep; formation energies were 0.5 eV off for Schottky and Frenkel pairs, nearly all in halides, and a like calculation of neutral oxygen vacancies was 0.8 eV off; those tests had no larger supercell."}, "notes": ["Charges from +2 to −2 were calculated, in a supercell of 80 atoms whose images lie 9.6 Å apart. There, at one mean-value k-point, away from Γ, VASP relaxed 24 defect structures with PBEsol, and then, with r²SCAN, the best at each charge that the defect held. A relaxation stops, often at its first step in the second functional, once it is predicted to gain under 4 meV more in the first or 8 meV in the second, and that gain is counted. One that runs out of steps may have up to 50 meV left. The size correction (after Kumagai and Oba) uses a static permittivity of 9.6 to 12.0 by axis.", "The 4f electrons of Dy are held in the core, so any band edge, level or trapping that they would bring is left out.", "O₂ is taken as no richer than at 1000 K and 1 bar, and all else is at 0 K.", "The remaining notes are on the crystal's structure and ground state.", "The gap in r²SCAN is typically 20 to 30% too narrow, by our tests."], "caution": "Some of these results are doubtful; see the notes after them.", "structure": {"cell": {"a": 9.575, "c": 13.056}, "sites": [["Ga", "6c", 0, 0, 0.1435], ["Al", "6c", 0, 0, 0.3511], ["Al", "18f", 0.0017, 0.5011, 0.1475], ["Al", "18f", 0.0024, 0.5004, 0.3514], ["O", "18f", 0.0005, 0.347, 0.7513], ["O", "18f", 0.0025, 0.1565, 0.2523], ["O", "18f", 0.0138, 0.179, 0.5833], ["O", "18f", 0.0139, 0.8276, 0.0815]], "relaxed_in": "r²SCAN", "starting_structure": "an ordered model of a disordered alloy, made by putting other elements into a structure from the Materials Project or the Crystallography Open Database and relaxing it with the learned potential PET-OMat"}, "values": {"host_band_gap_eV": 7.4, "stable_charges": [1, 0, -2], "transition_levels": [{"charges": "+1/0", "above_valence_band_eV": 1.17, "below_conduction_band_eV": 6.23, "kind": "hole localised at the defect"}, {"charges": "0/-2", "above_valence_band_eV": 7.04, "below_conduction_band_eV": 0.36}], "formation_energy_with_fermi_level_at_valence_band_top_eV": {"+1": 1.49, "0": 2.66, "-1": 10.04, "-2": 16.74}, "formation_energy_with_fermi_level_in_mid_gap_eV": 2.66, "growth_for_these_energies": {"favours_the_defect": "most", "chemical_potentials_from_elements_at_0_K_eV": {"Dy": -8.59, "Ga": -3.57}, "in_equilibrium_with": ["the phases into which the crystal would decompose, in its place", "solid Al₂O₃ from the Materials Project", "solid Dy₃Ga₅O₁₂ from the Materials Project"]}, "unpaired_electrons_outside_4f_shells": {"+1": 1, "0": 0, "-2": 0}, "capture_of_a_carrier": {"charge_before": 1, "captures": "electron", "zero_phonon_line_eV": 6.23, "relaxation_energy_eV": 1.58, "mean_phonon_energy_meV": 83, "huang_rhys_factor": 19.1, "classical_barrier_to_nonradiative_capture_eV": 3.43, "emission_peak_if_radiative_eV": 4.65, "emission_width_at_300_K_eV": 0.89}}, "ground_state": {"method": "r²SCAN", "program": "our DFT code", "energy_above_hull_meV_per_atom": 8, "magnetic_order": "none"}, "notes_on_the_results": {"notes": ["Aligned by the mean electrostatic potential, HSE06's valence-band top lies 0.88 eV below r²SCAN's, and its conduction-band bottom 0.15 eV above r²SCAN's, whose gap is 6.37 eV with the supercell's settings. Unless it is said below, a deep level stays put while those edges move, so its depth changes by that edge's shift.", "With r²SCAN, VASP also relaxed the states that are stable or nearly so in a larger supercell, of 160 atoms whose images lie 11.9 Å apart, and corrected them likewise. That changed their energies by +0.12 eV at +1 with the hole trapped, −0.03 eV at 0, −0.08 eV at −1 and −0.04 eV at −2. The results include those changes, while the structures, the relaxation that follows a capture and any other state's energy are the first cell's. Counting from the valence-band top, the first cell alone gave (+1/0) at 1.33 eV; (0/−2) at 7.04 eV. A still larger cell might move (+1/0) by up to as much again, either way.", "At the level (+1/0) the hole is localised on a pair of O that were 2.35 Å apart. Its energy is taken from the orbital that it empties, in the distorted cell with that orbital filled, since r²SCAN would spread it out, and moves with the valence-band top from r²SCAN to HSE06. The level (0/−2) takes more than one electron at once (negative U), and there the charge −1 lies 0.34 eV higher.", "At a charge of 0, it has 6 O at 2.06 to 2.30 Å, where Ga had 6 O at 1.90 to 2.06 Å. At a charge of −2, it has 6 O at 2.08 to 2.31 Å, where Ga had 6 O at 1.90 to 2.06 Å, and lies 0.3 Å off the site. At a charge of +1 the defect has the localised hole. It is shared by two O, which close from 2.35 to 2.16 Å and hold 52% and 26% of its orbital.", "These energies put the crystal 8 meV per atom above its competing phases of other formulas, which is within the functional's error, so it is taken as level with them, which narrows the chemical potentials' range or fixes them.", "At a charge of +1 the defect can capture an electron from the conduction-band bottom, which frees 6.23 eV. The atoms then move, by 1.8 amu^½ Å in mass-weighted distance, and give 1.58 eV to phonons, so the emission peaks at 4.65 eV. Of that relaxation, 0.48 eV is the correction for the cell's size, mostly for the ions' polarisation beyond it. The motion and its forces are only those within the cell. By the forces that set off that motion, the phonons' mean energy is 83 meV, and so the Huang–Rhys factor is 19. That makes the band 0.85 eV wide at half its height in the cold, and 0.89 eV at 300 K. The two states' parabolas cross 3.4 eV up, which is the classical barrier to capture without light. Any error in HSE06's gap passes into these energies. Stiff modes rule the phonons' mean energy, so the Huang–Rhys factor is a lower bound. This isn't the light of a transition within Dy's own d or f shells, which wasn't calculated. The electron is taken from its band's edge, though by this method it first traps itself in this crystal, by 0.56 eV, which would lower the zero-phonon line by as much. In our tests in GaN, this method's emission peaks were 0.15 to 0.9 eV too low.", "By this method a hole also traps itself in the perfect crystal, by 0.85 eV, so no more than the rest of its depth binds it to the defect.", "With the Fermi level at the valence-band top, the formation energy is 2.78 eV at a charge of +2. By these runs that charge is never stable, and in a larger cell the defect may not keep it.", "By this method, the last electron at a charge of −2 is bound hardly more deeply, if at all, than one that traps itself in the perfect crystal, which gains 0.56 eV with its self-interaction avoided. So it may belong or pass to the host, and that charge may not be stable. An electron that might trap itself beside it wasn't sought. Only the nearest neighbours are listed, so longer bonds may be left out. HSE06 often makes so wide a gap too narrow, by a few tenths of an eV or, in the widest, by over 2 eV, so levels may lie further from one edge or both than is given, and one just inside the true gap may be missed. The edges' error also passes into the formation energies of charged states, and of those with a shallow or localised carrier."]}, "run_times": {"this_property": ["Our DFT code, r²SCAN single point (40 atoms, 32 k-points): 21 s on 4 vCPUs (AMD EPYC 7R32).", "Our DFT code, HSE06 single point with band energies (40 atoms, 3×3×3 k-mesh, bands at 4 k-points): 71 s on 16 vCPUs (AMD EPYC 9R45).", "Our DFT code, r²SCAN single point with band energies (40 atoms, 54 k-points, bands at 4 k-points): 31 s on 4 vCPUs (AMD EPYC 7R43).", "Our DFT code, r²SCAN DFPT Γ-point phonons, permittivity and Born charges with their ground state (40 atoms, 32 k-points, further k-points of its own for the field's response): 69 s on 16 vCPUs (AMD EPYC).", "pydefect, finite-size charge corrections, 34 runs: 2 to 4 s each on 4 vCPUs, summing to 77 s.", "Its runs, timed or not, include those on the perfect crystal, and any on an element, but not those behind its hull of competing phases."]}}